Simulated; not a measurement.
{"formula": "La2Pt4Sn3Bi", "space_group": "P-4m2", "property": "optical response and colour of a metal", "method": {"name": "r²SCAN", "program": "dft", "known_error": "In our tests on 21 metals, its reflectance near 633 nm missed the measured one by 4 percentage points in the median, but by 19 to 28 in copper, TiN and AuAl₂, and in an earlier test by 38 in VN."}, "notes": ["The spectrum is that of independent particles, without local fields or spin–orbit coupling. The free electrons' damping isn't calculated, but taken as 0.1 eV. The transitions between bands are smeared by 0.1 eV, and their lifetimes, which would smooth peaks and dips, are left out.", "A reflectance is a flat surface's at normal incidence, and the colour is that of its mirror reflection in daylight. They and ε are means over polarisations. The film is free-standing and has that mean ε, and the sunlight is AM1.5G. The sphere is far smaller than the wavelength, and a value for a range is a mean over photon energy.", "r²SCAN misplaces the f levels of La, so the transitions from or to them are unreliable.", "The lowest plasmon is taken as the first energy at which ε₁ rises through zero with an ε₂ under 2, or under 5 if that zero is sharp. The strongest peak of energy loss can lie far higher. Over 8 eV ε₁ often grazes zero, so the plasmon can be many eV wide, and another zero could have counted. Its energy hasn't been tested against measurement."], "values": {"unscreened_plasma_energy_of_free_electrons_eV": 4.26, "least_unscreened_plasma_energy_over_polarisations_eV": 3.23, "polarisation_of_plasmon_and_onset": "across c", "lowest_plasmon_eV": 11.98, "interband_onset_eV": null, "reflectance_percent": {"450 nm": 39, "550 nm": 51, "633 nm": 53, "650 nm": 55}, "permittivity_at_633_nm": {"ε1": -3.6, "ε2": 13}, "interband_ε2": {"0.5 eV": 70, "0.75 eV": 38, "1 eV": 28, "1.25 eV": 21, "1.5 eV": 22, "2 eV": 13, "3 eV": 9.8, "5 eV": 8.4}, "plasmonic_quality_−ε1/ε2_at_633_nm": 0.27, "colour_CIELAB": {"L*": 76, "a*": -1, "b*": 11, "C*": 11}, "sunlight_absorbed_by_an_opaque_piece_percent": 42, "daylight_through_a_10_nm_film_percent": 35, "width_of_hyperbolic_range_eV": 0.0, "absorption_of_a_small_sphere_in_water_um2_per_um3": {"400 to 700 nm": 21, "700 to 1350 nm": 6.4}, "mean_interband_ε2_from_800_to_2500_nm": 32}, "structure": {"cell": {"a": 4.691, "c": 10.64}, "sites": [["La", "2g", 0, 0.5, 0.2339], ["Pt", "1a", 0, 0, 0], ["Pt", "1b", 0.5, 0.5, 0], ["Pt", "2g", 0, 0.5, 0.6338], ["Sn", "1c", 0.5, 0.5, 0.5], ["Sn", "2g", 0, 0.5, 0.8779], ["Bi", "1d", 0, 0, 0.5]], "relaxed_in": "r²SCAN", "starting_structure": "a calculated one from the Alexandria database"}, "ground_state": {"method": "r²SCAN", "program": "dft", "energy_above_hull_meV_per_atom": 78, "magnetic_order": "none"}, "notes_on_the_results": {"notes": ["The free electrons' plasma energy is 4.26 eV (4.7 across c and 3.2 along c). The plasmon is given for light polarised across c, where the crystal conducts best. That polarisation's ε₁ first rises through zero at 2.69 eV, but with an ε₂ of 9.2 that is too damped to count as a plasmon. The lowest zero that is sharp, or has little loss, is the plasmon at 11.98 eV.", "For light polarised across c, the ε₂ of the transitions between bands is already over 1 at 0.3 eV, the lowest energy that is looked at, so no onset is given. A clear window, in which it stays under 1 just above the plasmon, is looked for only where the plasmon lies under 5 eV.", "At 633 nm, depending on the polarisation, it reflects 56% across c and 47% along c, a contrast of 9 points.", "The absorption of a small sphere of it in water has no strong, clear peak between 0.5 and 5 eV, but rises to 51 μm² per μm³ by 5 eV. The sphere's plasmon needs ε₁ near −3.5 and a small ε₂.", "From 4.65 eV to 5.39 eV, ε₁ is negative for one polarisation and positive for another, and that is the widest of several such stretches. But to count as hyperbolic it has to be larger in size than ε₂ in both, and no such range is 0.05 eV wide. Within that stretch it comes nearest at 5.09 eV, where ε is 1.1 + 8.5i across c and −1.2 + 9.3i along c."]}, "run_times": {"this_property": ["r²SCAN single point with independent-particle optics (10 atoms, 256 k-points, 128-point k-mesh for the optics, 188 bands, k·p interpolation between the k-points): 3.3 min on 4 vCPUs (Intel Xeon)."]}}